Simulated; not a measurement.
{"formula": "Sr2ZnCoO2Se2", "space_group": "P3m1", "property": "lattice thermal conductivity", "of": {"temperature_K": 600}, "method": {"name": "the phonons' Boltzmann equation with three-phonon, four-phonon and isotope scattering but none by spins, and wave-like tunnelling between branches, on forces from r²SCAN", "program": "The DFT code, phono3py 4.13 and FourPhonon 1.3, with our own scripts for the force constants", "known_error": "In our test of r²SCAN near 300 K on 44 crystals that are bonded in three dimensions, it lay typically 13% above single crystals' measured values and 50% above polycrystals', and one in ten was off by a factor of 2. None of those was a metal or a magnet, or held hydrogen."}, "notes": ["The crystal is taken as perfectly ordered, and any mixing of its elements on one kind of site, as in a solid solution, would usually lower the conductivity, and greatly if their masses differ widely.", "The conductivity is a mean over directions, for the perfect lattice as it is at 0 K, whether or not that survives to this temperature.", "The force constants were fitted to the forces in 44 randomly displaced supercells, with Born charges found by perturbation theory with PBEsol+U, on the crystal as relaxed in that, with a U of 3.32 eV on Co.", "The strongest bonds set the cubic forces' share, which says little of a loosely held atom.", "The carriers' medians are weighted by the heat that each mode carries, and that of the free path needn't be the product of the other two. These medians follow whichever modes still carry the heat, so more scattering can raise them.", "The carriers' speed along a direction is only its part that way, and the figures that name no direction are of the mean.", "Branches are counted from the lowest at each wavevector.", "The phonons' mesh has 1,445 wavevectors, and a listed mode's share of the heat is that of all its equivalent wavevectors together. The modes nearest Γ also stand for the longer waves that the mesh misses, so their shares, and those of the lowest frequencies, depend on the mesh. The four-phonon rates are sampled at random, so the lifetime and share of a mode that is scattered mostly that way can be far off.", "Tunnelling between branches is in the conductivity, and is left out of the shares of the heat and of the medians.", "An element's sites are numbered in the order in which the structure lists them.", "The heat capacity and the diffusivity too are the vibrations' alone.", "Wavevectors q are in the reciprocal axes of the conventional cell.", "The remaining notes are on the crystal's structure and ground state.", "r²SCAN can choose the wrong magnetic order, or give one to a crystal that really has none.", "r²SCAN puts the magnetic metals Cr, Fe and Co too low in energy beside many of their compounds, so this crystal's energy above the hull may be too high."], "caution": "The crystal's structure or ground state is in some doubt; see the notes after the results.", "values": {"conductivity_W_per_m_K": 2.6, "conductivity_by_axis_W_per_m_K": {"a": 3.1, "b": 3.1, "c": 1.5}, "isotopically_pure_conductivity_W_per_m_K": 2.6, "conductivity_in_100_nm_grains_W_per_m_K": 2.1, "conductivity_by_axis_within_one_100_nm_grain_W_per_m_K": {"a": 2.6, "b": 2.6, "c": 1.2}, "frequency_below_which_heat_is_carried_in_100_nm_grains_cm-1": {"50%": 72, "90%": 145}, "percent_of_heat_by_the_lowest_three_branches_in_100_nm_grains": 46, "lattice_thermal_diffusivity_mm2_per_s": 1.3, "isochoric_heat_capacity_MJ_per_m3_K": 1.98, "heat_carriers": {"median_free_path_nm": 9.6, "median_speed_km_per_s": 2.1, "median_lifetime_ps": 4.4, "percent_of_heat_capacity_that_carries_half_the_heat": 2.8}, "heat_carriers_along_the_best_direction": {"median_speed_km_per_s": 1.6, "median_lifetime_ps": 4.0, "percent_of_heat_capacity_that_carries_half_the_heat": 2.3}, "heat_carriers_along_the_worst_direction": {"median_speed_km_per_s": 1.9, "median_lifetime_ps": 6.1, "percent_of_heat_capacity_that_carries_half_the_heat": 0.55}, "frequency_below_which_heat_is_carried_cm-1": {"50%": 62, "90%": 137}, "percent_of_heat_by_frequency_cm-1": {"0 to 20": 10, "20 to 40": 20, "40 to 60": 18, "60 to 80": 16, "80 to 100": 12, "100 to 120": 9, "120 to 140": 6, "140 to 160": 4, "160 to 180": 1, "over 180": 5}, "percent_of_heat_by_branch": {"1": 20, "2": 16, "3": 18, "4": 8, "5": 8, "6": 4, "7 to 24": 25}, "modes_that_carry_the_most_heat": [{"branch": 3, "at": "q = (1/17, 0, 0)", "equivalent_wavevectors": 6, "frequency_cm-1": 26, "speed_km_per_s": 4.6, "lifetime_ps": 29, "percent_of_heat": 4.7}, {"branch": 1, "at": "q = (1/17, 0, 0)", "equivalent_wavevectors": 6, "frequency_cm-1": 14, "speed_km_per_s": 2.4, "lifetime_ps": 97, "percent_of_heat": 4.2}, {"branch": 3, "at": "q = (1/17, 1/17, 0)", "equivalent_wavevectors": 6, "frequency_cm-1": 45, "speed_km_per_s": 4.3, "lifetime_ps": 13, "percent_of_heat": 1.5}, {"branch": 2, "at": "q = (1/17, 0, 0)", "equivalent_wavevectors": 6, "frequency_cm-1": 15, "speed_km_per_s": 2.6, "lifetime_ps": 26, "percent_of_heat": 1.3}, {"branch": 3, "at": "q = (1/17, 1/17, 1/5)", "equivalent_wavevectors": 12, "frequency_cm-1": 52, "speed_km_per_s": 4.2, "lifetime_ps": 6.4, "percent_of_heat": 1.3}, {"branch": 1, "at": "q = (0, 1/17, 1/5)", "equivalent_wavevectors": 6, "frequency_cm-1": 19, "speed_km_per_s": 2.4, "lifetime_ps": 32, "percent_of_heat": 1.3}, {"branch": 3, "at": "q = (1/17, 0, 1/5)", "equivalent_wavevectors": 6, "frequency_cm-1": 36, "speed_km_per_s": 4.4, "lifetime_ps": 8.8, "percent_of_heat": 1.2}, {"branch": 3, "at": "q = (0, 1/17, 1/5)", "equivalent_wavevectors": 6, "frequency_cm-1": 36, "speed_km_per_s": 4.5, "lifetime_ps": 8.7, "percent_of_heat": 1.2}], "heat_capacity_weighted_anharmonic_linewidth_percent_of_frequency": 3.3, "that_linewidth_without_four_phonon_scattering_percent": 1.9, "cubic_forces_at_classical_thermal_displacements_percent_of_harmonic": 30, "four_phonon_percent_of_heat_carrying_phonons_scattering": 17, "tunnelling_percent_of_conductivity": 5}, "structure": {"cell": {"a": 4.018, "c": 11.644}, "sites": [["Sr", "1a", 0, 0, 0], ["Sr", "1b", "1/3", "2/3", 0.4921], ["Zn", "1c", "2/3", "1/3", 0.7158], ["Co", "1c", "2/3", "1/3", 0.2189], ["O", "1c", "2/3", "1/3", 0.0601], ["O", "1c", "2/3", "1/3", 0.5542], ["Se", "1a", 0, 0, 0.2899], ["Se", "1b", "1/3", "2/3", 0.7971]], "relaxed_in": "r²SCAN", "starting_structure": "a calculated one from the Open Quantum Materials Database"}, "ground_state": {"method": "r²SCAN", "program": "dft", "energy_above_hull_meV_per_atom": 15, "magnetic_order": "antiferromagnetic"}, "notes_on_the_results": {"notes": ["The forces are those of the antiferromagnetic state that was calculated, at 0 K. Its spins then have less symmetry than the crystal, so the fit averages the force constants over their domains, and misses the harmonic forces by 1.5%. Heat that the spins carry is left out, and so is their scattering of phonons. That scattering would lower the lattice's part, above all where the spins are disordered. In our test at 300 K, MnF₂, MnO and MnTe, and NiO and Fe₂O₃ with a U, came out at 0.7 to 1.4 times their measured conductivities, but Cr₂O₃ at 3.4 times.", "The conductivity would be 26% higher without four-phonon scattering, and 4% lower in the relaxation-time approximation.", "Our own correction for the longest sound waves, which phono3py's mesh samples poorly, gives 8% of the conductivity.", "The grains' walls are taken to scatter every phonon. The conductivity in grains includes 0.13 W/(m K) of tunnelling, which was calculated again with the walls' scattering added to the modes' widths. The values by axis within one grain include tunnelling.", "Tunnelling isn't calculated again for the mean values without four-phonon scattering and with one isotope of each element, but is held at 0.13 W/(m K).", "By the fitted force constants, the lowest optical mode at Γ is 58 cm⁻¹, moving the atoms mostly perpendicular to c, with 36% of its kinetic energy on Se (18% on Se1 and 18% on Se2), 25% on Sr (14% on Sr1 and 10% on Sr2), 20% on Zn and 15% on Co; and the lowest mode of the waves that double the cell, at A, is 34 cm⁻¹, moving the atoms mostly perpendicular to c, with 34% of its kinetic energy on Sr (31% on Sr2), 32% on Se (30% on Se2) and 28% on Zn. Under 40 cm⁻¹ the fit can be off by tens of cm⁻¹, and can hide a weak instability. A mode can be low because its atoms are heavy, so these shares needn't show which atom is held most loosely.", "A separate calculation of its harmonic spectrum, by frozen waves, found no imaginary mode at its own wavevectors.", "The remaining notes are on the crystal's structure and ground state.", "A non-collinear magnetic order, of which none was calculated, is likely to be lower.", "In its magnetic order, a distortion shifts atoms by up to 0.01 Å, which is averaged out in the structure that is given.", "Without a U, the gap in r²SCAN of a compound with moments on an open d shell can be several times too narrow."]}, "run_times": {"this_property": ["Drawing of randomly displaced supercells: 2 s on 4 vCPUs (AMD EPYC).", "r²SCAN single point, 48 runs (spin-polarised): from 44 s (96 atoms, 3 k-points) to 6.2 min (160 atoms, 2×2×2 k-mesh) on 16 vCPUs (AMD EPYC), summing to 94 min.", "PBEsol+U single point, 2 runs (32 atoms, 18 k-points, spin-polarised): 47 to 63 s each on 4 vCPUs (AMD EPYC).", "PBEsol+U single point (32 atoms, 60 k-points, spin-polarised): 52 s on 16 vCPUs (AMD EPYC).", "PBEsol+U search for the lowest filling of the orbitals (32 atoms, 9 k-points, spin-polarised, light settings): 50 s on 16 vCPUs (AMD EPYC).", "PBEsol+U relaxation (32 atoms, 18 k-points, spin-polarised, 6 steps): 54 s on 16 vCPUs (AMD EPYC).", "PBEsol+U single point with band energies, 2 runs (32 atoms, 60 k-points, spin-polarised): 55 s (bands at 12 k-points) and 94 s (bands at 48 k-points) on 16 vCPUs (AMD EPYC).", "PBEsol+U DFPT permittivity and Born charges with their ground state (32 atoms, 24 k-points, 80-point k-mesh for the density and further k-points of its own for the field's response, spin-polarised): 5.7 min on 32 vCPUs (AMD EPYC).", "phono3py and FourPhonon, phonon Boltzmann transport with three-phonon scattering and randomly sampled four-phonon processes, after a fit of force constants to given forces (8 atoms, 1,445 three-phonon q-points): 5.2 min on 16 vCPUs (AMD EPYC).", "Together these used 31 vCPU-hours."]}}